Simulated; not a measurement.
{"film": "amorphous InGaZnO₄ of low density (5.53 g/cm³)", "defect": "an oxygen vacancy", "method": "Plane-wave PAW DFT in VASP 6.6.1, with the potentials In_d, Ga_d_GW, Zn, O and H, at 450 eV, in a periodic amorphous cell of about 72 metal atoms, made self-consistent at the one k-point (¼, ¼, ¼). Each run begins with a rough one in PBEsol, which in a charged cell gives a BRMIX warning, as it starts from neutral atoms. Every run is a single point at a structure that r²SCAN relaxed in our DFT code, in a cell that a learned potential had quenched. A defect's structure is a minimum from a search about one site. It needn't be the lowest there, nor its charge the stable one. The cell has one defect for about 100 O, and a uniform background cancels any charge. Its O are matched to the perfect film's by the least movement, which also names any vacant site, and a distance from the defect is from the nearest of that site and its H. r²SCAN and LAK are meta-GGAs, and HSE06 is a screened hybrid. A quadrupole coupling, as NMR sees it, is C_Q = eQV_zz/h, where V_zz is the largest principal value in size of the electric field gradient at the nucleus, with the atoms at rest and no spin. η is that tensor's asymmetry, from 0 to 1, and near 1 the sign of C_Q means little. Q is 2.85783 for ²H, −25.58 for ¹⁷O, 772 for ¹¹⁵In, 107 for ⁷¹Ga and 122 for ⁶⁷Zn, in mb (Pyykkö, Mol. Phys. 116, 1328, 2018), the last good to 8%. The cores are frozen, so their polarisation is left out. The atoms described are any H, any hydroxyl's O, the nearest metal to any H on metal and, where electrons are trapped, the nearby metal or pair of metals whose spheres gain most s electrons in r²SCAN. Beside an H, those must also match the metals that hold the electrons in our DFT code. If that leaves no O or no metal, the most changed one is added, which is that within 4 Å whose 1s level the defect moves most, up or down. In, Ga and Zn count as bonded to O within 2.65, 2.35 and 2.5 Å, and to H within 2.45, 2.2 and 2.25, and H to O within 1.3.", "film's_making": "The film is modelled by 8 cubic, periodic and stoichiometric cells of 168 atoms, with no surface and no hydrogen of their own. A learned potential cooled each from a melt, at 10 K/ps from 1,900 to 700 K, in a swollen box that it then released, which left it less dense, with wider voids. r²SCAN relaxed the cells to zero pressure, though a cube keeps a shear stress of about 1 GPa, and aged them: it put a vacancy (neutral, and +2) or a proton at each O, or a hydride beside each metal atom, relaxed, undid that and relaxed again, and kept any form that was over 0.04 eV lower with no O–O or metal–metal bond. A wider search can still find lower ones. A sputtered or ALD film isn't made so, and its structure may differ.", "known_errors": "Against PySCF's r²SCAN with all electrons in 11 small molecules, the gradients at In, Ga and Zn were on average 10 to 12% too small with the usual potentials, and 2 to 4% with semicore ones, which free the next s and p shells. With either they were about 4% too small at O, and 3% too large at H. In four cells of amorphous InGaZnO₄, semicore potentials raised In's by 10%, Ga's by 9% and Zn's by 4%. No value here is corrected for that. In five defects' cells with the usual potentials, a cutoff of 600 eV or four k-points moved an element's in r²SCAN by under 1% on average. No larger cell was tried, and no second code has repeated a film.", "lab_check": "Against seven measured couplings of Zn, Ga and O in crystalline oxides and hydroxides, r²SCAN's median miss was 20%, which misses our bar of 15%, LAK's 20% and HSE06's 18%. r²SCAN's were 20 to 26% too small at three Ga, 43% at the one Zn, and up to 17% too large at three O. With semicore potentials, which we tried afterwards, its median miss was 18%. We found none at In or H, or in a film.", "series": "Quadrupole couplings: oxygen vacancies in amorphous InGaZnO₄ of low density (5.53 g/cm³)", "cell": {"name": "cell 8, site 142", "atoms_with_no_defect": "In24 Ga24 Zn24 O96", "side_Å": 13.19, "film's_density_g/cm³": 5.53}, "charge": "0", "metals_about_the_vacant_site_in_the_perfect_film": "Ga2Zn2", "atoms_within_4_Å_of_the_defect_or_described_below,_by_their_numbers_in_this_cell,_xyz_in_Å": "the vacant site: 0.00 0.00 0.00; Ga 34: -0.58 0.32 1.03; Zn 51: 1.65 0.51 -0.57; Zn 60: 0.63 -1.81 0.02; O 101: -2.32 -0.52 0.64; O 124: -1.22 2.14 0.66; Ga 29: -2.10 -0.90 -1.18; O 112: -1.68 0.72 -1.93; O 143: -0.78 -2.17 -1.32; O 134: -0.09 -0.47 2.75; Ga 46: -1.18 2.35 -1.21; O 100: 2.76 -0.47 0.76; O 74: 2.20 -0.13 -2.33; O 97: 2.53 2.11 0.00; O 96: 0.40 -3.13 1.54; O 102: 2.26 -2.81 -0.56; O 165: 0.19 2.89 -2.29; Ga 25: 0.00 -2.30 3.13", "nuclei": [{"nucleus": "¹⁷O of atom 143", "is": "the most changed O within 4 Å", "neighbours_(and_how_many_O_each_metal_has)": "Ga at 1.82 Å (4 O), Ga at 1.84 Å (4 O), Zn at 1.97 Å (3 O)", "from_the_defect_Å": 2.66, "in_the_perfect_film": "Ga at 1.79 Å (4 O), Ga at 1.85 Å (5 O), Zn at 1.98 Å (4 O)", "moved_from_there_Å": 0.1, "in_the_perfect_film_in_r²SCAN": {"C_Q_MHz": -4.15, "η": 0.95}, "C_Q_MHz": {"r²SCAN": 4.6, "LAK": 4.16, "HSE06": 4.81}, "η": {"r²SCAN": 0.55, "LAK": 0.58, "HSE06": 0.56}}, {"nucleus": "⁷¹Ga of atom 34", "is": "a metal with a share of the trapped electrons", "neighbours": "O at 1.96, 1.97 and 1.97 Å; nearest metal Zn at 2.66 Å", "from_the_defect_Å": 1.22, "in_the_perfect_film": "O at 1.88, 1.92, 1.99, 2.02 and 2.02 Å; nearest metal Ga at 2.89 Å", "moved_from_there_Å": 0.67, "s_electrons_gained_in_r²SCAN": 0.15, "in_the_perfect_film_in_r²SCAN": {"C_Q_MHz": -13.4, "η": 0.83}, "C_Q_MHz": {"r²SCAN": 16.3, "LAK": 16.9, "HSE06": 17.0}, "η": {"r²SCAN": 0.68, "LAK": 0.71, "HSE06": 0.71}}], "other_atoms_within_4_Å": {"columns": "the atom (and its neighbours), its distance from the defect in Å, C_Q in MHz in the perfect film in r²SCAN, the same here in r²SCAN, LAK and HSE06, and η here in r²SCAN", "rows": ["Zn 51 (3 O, was 4 O) 1.82 21.2 15.3 15.4 15.8 0.83", "Zn 60 (3 O, was 4 O) 1.92 -18.1 -11.8 -12.1 -12.3 0.39", "O 101 (Ga3) 2.46 5.35 5.78 5.38 5.94 0.26", "O 124 (InGa2) 2.55 3.19 5.02 4.72 5.17 0.34", "Ga 29 (4 O, was 5 O) 2.57 -14.4 11.4 11.2 11.7 0.11", "O 112 (Ga2Zn) 2.66 4.85 5.05 4.68 5.27 0.41", "O 134 (Ga3) 2.80 5.41 6.31 5.87 6.52 0.37", "Ga 46 (4 O) 2.90 22.2 -20.6 -20.7 -21.8 0.45", "O 100 (InGaZn) 2.91 4.12 4.31 3.84 4.50 0.43", "O 74 (GaZn2) 3.20 4.36 4.82 4.44 4.99 0.89", "O 97 (InZn2) 3.29 4.77 4.90 4.42 5.16 0.88", "O 96 (Ga2Zn) 3.51 4.67 4.90 4.53 5.08 0.56", "O 102 (GaZn3) 3.65 -1.44 -1.29 -1.23 -1.34 0.24", "O 165 (GaZn2) 3.69 5.11 5.14 4.77 5.30 0.86", "Ga 25 (4 O) 3.88 -7.4 -7.5 -7.5 -7.8 0.64"]}, "run_times": ["r²SCAN ground state, with core levels and field gradients, in VASP, 2 runs (167 to 168 atoms): 871 to 925 s each on 16 vCPUs (AMD EPYC).", "LAK ground state, with core levels and field gradients, in VASP (167 atoms): 1,036 s on 16 vCPUs (Intel Xeon).", "HSE06 ground state, with core levels and field gradients, in VASP (167 atoms): 3,068 s on 16 vCPUs (AMD EPYC)."]}